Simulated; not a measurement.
{"title": "A matched pair for the selective deposition of P-doped Si: PH₃, with no inhibitor, on bare Si and on HfO₂", "precursor": "PH₃ [phosphine]", "series": ["Selective deposition: each precursor, with no inhibitor, on two surfaces. The first is bare Si(100), with buckled dimers (p(2×2)), and the second is amorphous HfO₂ with 6.7 OH per nm²", "Selective deposition: PH₃ [phosphine], with no inhibitor, on two surfaces. The first is bare Si(100), with buckled dimers (p(2×2)), and the second is each member in turn"], "method": "Plane-wave PAW DFT, on periodic slabs. Learned potentials quenched any glass and proposed the poses and paths, and r²SCAN+rVV10 refined the lowest, so it gives the structures, bond lengths and charges. The other functionals' energies are single points on those structures, with hybrids only where the slab has a gap. A lower pose or path may exist, and only a few sorts of first reaction were searched.", "known_errors": "Such calculations failed our test of whether they predict a measured selectivity. A kinetic rule, which we fixed beforehand, turned their energies into a call of growth on one surface, on the other, or with no selectivity. It was right for 22 of 50 published cases (44%), where always saying “no selectivity” is right for 25. Of the 25 selective cases it got 6 and had 3 backwards, and it called 9 of the other 25 selective. Where all the functionals agreed it was right for 19 of 38. On 24 further cases it got 11, as does that same guess. This tests the slabs, the energies and that rule together, and says nothing of any one energy's accuracy. The simpler comparisons of rates that are given here weren't tested themselves, and neither they nor the methods' agreement should be read as a forecast of whether or where a film grows. Each surface is one small, ideal patch, which is taken to stay as it is. A rate is that of the most reactive site that was found, however scarce, so a face with few such sites can seem as reactive as one with many. Steps, grain boundaries, dirt, later reactions, the precursor's decomposition in the gas and the growth of nuclei are left out, so a ratio of first steps' rates isn't a film's selectivity. This method's transition states missed our check against measurements: r²SCAN+rVV10 put 18 of 19, mostly of small molecules on silicon and metals, lower against the gas than experiments do, and was off by 0.38 eV on average (76% of their mean size, or 3.7 decades in a rate at 250 °C), and rev-vdW-DF2 by 0.30 eV (59%). A second check judged r²SCAN+rVV10's mean errors by pass marks that we fixed beforehand. Its measurements are mostly of small molecules, and its desorptions mostly of weakly bound ones, near 200 K. The 55 free-energy barriers to desorption from metals were 22% off, mostly too high, which passes, but is no better than guessing one value for all (rev-vdW-DF2 was 30% off, mostly too low, and misses). Without Au and Ag r²SCAN+rVV10's error is 32%, which would miss. The 31 on bare oxides and graphite were 18% off, which passes (rev-vdW-DF2 was 29% off, and misses). The 20 prefactors of desorption were 1.5 decades off, mostly too high, which only just passes, but is no better than guessing one value for all. The 16 free-energy barriers to a first reaction on metals were 26% off, mostly too low, which misses (rev-vdW-DF2 was 26% off, mostly too low, and misses). The 14 free-energy barriers to a layer's decomposition on metals were 51% off, mostly too high, which misses, and is no better than guessing one value for all (rev-vdW-DF2 was 50% off, and misses). The worst was four times too high, in a perfect layer that left its fragments no free site, and 3 more layers gave no value. The 10 chances that a precursor reacts at a collision were 4.2 decades off, too high in 8, which misses, and is no better than guessing one value for all (rev-vdW-DF2 was 4.0 decades off, too high in 8, and misses). About half of those references are our estimates from the dose that saturates a face, whereas the calculation is for its best site. The 12 chances that H₂ or CH₄ reacts at a collision with a metal were 1.6 decades off, too high in 12, which passes (rev-vdW-DF2 was 1.0 decades off, too high in 10, and passes). The 43 full layers' densities were 27% off, which misses. On metals the outcome was right for 42 of 43 molecules that react on heating, and 18 of 27 that leave whole, which misses. Another 5 of its slowest cases hadn't ended. No rate was checked for a precursor of Mo, Ru or Hf, on a native oxide, or for any precursor on a layer.", "definitions": "Energies are electronic ones, in eV, with no zero-point term. A binding energy, a top and a reaction energy count from the surface and the molecule apart, and are negative where they lie lower. A reaction's top is its highest saddle, or what stands in for one, and its products may lie higher still. Its barrier is that top above the whole molecule's bound state, as it's given. No barrier was searched between that state and the gas or a path's start, so the desorption barrier is taken as the binding's size. A reaction's values are those of the site where its path was followed, and its product may lie lower at another. A table of the fastest reaction's rates takes each method's own fastest at each temperature. A star marks what is bound to the surface, and ·H a molecule or ligand that has taken up a hydrogen.", "rates": {"about": "Rates are by transition-state theory, from each named method's energies on r²SCAN+rVV10's structures, with a value for each temperature. The spread is the range of the methods' logarithms. rev-vdW-DF2 and optB88-vdW are close kin, so their agreement shows little. Gases are ideal, with their translation, rigid rotation, symmetry number and spin. Calculated vibrations are r²SCAN+rVV10's harmonic ones, of the whole molecule and of the surface's light atoms that it engages. A small imaginary one counts as real, and any under 50 cm⁻¹ is raised to that. Estimated vibrations come from a rule of ours, which turns a gas's rigid motions into soft vibrations and is fitted to calculated ones, so their prefactors are only typical ones. On 919 calculated states, most of them outside that fit, it misses the free energy's thermal part by 12% on average (about 13-fold in a rate at 280 °C), and by far more with bulky ligands, so it's shifted to match a like calculated state where there is one. Every site is taken to cover 0.2 nm², to match the calculated one, to ignore its neighbours and to trap each molecule that strikes it while it's empty. Desorption follows from that by detailed balance. “At once” marks a constant over kT/h, about 10¹³ s⁻¹, where this theory fails and no spread is given. A reaction's rate is how fast an unreacted site is converted for good, if that were its only reaction. A product can fall back until its by-product leaves, or until a further step uses it up, which is assumed to take a second. Only the time that a site spends unreacted is counted, so a rate can exceed that step's. The rate includes the wait for a molecule, so it can't exceed the collisions, and methods that all reach that limit may still differ on the barrier. Tunnelling, other conformers and a weakly bound molecule's free gliding are left out, so the spread isn't the whole error. These are single steps on an ideal face, and not rates of growth.", "celsius": [400, 500, 600], "pressures_Pa": {"precursor": 10}}, "surfaces": {"bare Si": {"is": "bare Si(100), with buckled dimers (p(2×2))", "note": "The p(2×2) buckling stands in for the real face's closely related c(4×2).", "slab's_band_edges_from_the_vacuum_eV": {"r²SCAN+rVV10": {"highest_filled": -5.35, "lowest_empty": -4.9}, "HSE06-D3(BJ)": {"highest_filled": -5.51, "lowest_empty": -4.7}}}, "HfO₂": {"is": "amorphous HfO₂ with 6.7 OH per nm²", "note": "This is one patch of 1.2 nm² of one glass, whose sites differ from each other and from other patches'.", "slab's_band_edges_from_the_vacuum_eV": {"r²SCAN+rVV10": {"highest_filled": -5.69, "lowest_empty": -1.4}, "HSE06-D3(BJ)": {"highest_filled": -6.39, "lowest_empty": -1.07}}}}, "precursor_on_the_clean_surfaces": {"bare Si": {"cell": "1.18 nm², 72 atoms before the gas, 2×2 k-points and 510 eV", "doubts": ["Scissions were searched for within a row of dimers. One across the trough between two rows is given only if a pose fell that way, and its top might be lower, as one molecule's was by 0.25 eV."], "whole_molecule": {"held_by": "1 bond between its P and the face's Si", "shortest_distances_Å": {"its P to the face's Si": 2.29}, "binding_energy_eV": {"r²SCAN+rVV10": -1.29, "rev-vdW-DF2": -1.13, "optB88-vdW": -1.15, "HSE06-D3(BJ)": -1.42, "spread": "0.29 eV (22%)"}, "vibrations": "calculated", "desorption": {"log10_prefactor_per_second_at_500_C": 15.2, "log10_rate_constant_per_second": {"r²SCAN+rVV10": [6.9, 8.0, 8.8], "rev-vdW-DF2": [8.1, 9.0, 9.7], "optB88-vdW": [7.9, 8.9, 9.6], "HSE06-D3(BJ)": [6.0, 7.2, 8.1], "spread": [2.1, 1.8, 1.6]}}}, "fastest_reaction_by_r²SCAN+rVV10_at_500_C": {"equation": "PH₃ → PH₂* + H*", "doubts": ["Some of these results are doubtful; see the notes after them."], "sort": "scission of its P–H bond", "lengths_at_its_top_Å": {"P–H, parting": 1.72, "P–Si, forming": 2.26, "H–Si, forming": 1.87}, "barrier_eV": {"r²SCAN+rVV10": 0.42, "rev-vdW-DF2": 0.41, "optB88-vdW": 0.44, "HSE06-D3(BJ)": 0.52, "spread": "0.11 eV (26%)"}, "top_eV": {"r²SCAN+rVV10": -0.87, "rev-vdW-DF2": -0.72, "optB88-vdW": -0.71, "HSE06-D3(BJ)": -0.9, "spread": "0.19 eV (22%)"}, "reaction_energy_eV": {"r²SCAN+rVV10": -2.26, "rev-vdW-DF2": -1.84, "optB88-vdW": -1.94, "HSE06-D3(BJ)": -2.25, "spread": "0.42 eV (19%)"}, "vibrations": "calculated", "log10_prefactor_per_second_at_500_C": 12.5, "notes_on_the_results": {"doubts": ["By r²SCAN+rVV10 at 500 °C its product mostly falls back, so its rate rests on the assumed further step, and would be higher if that is quicker.", "Its reaction energy is that of a lower form of the product, to which no way was calculated."]}}}, "HfO₂": {"cell": "1.19 nm², 105 atoms before the gas, 1×1 k-points and 540 eV", "whole_molecule": {"held_by": "1 bond between its P and the face's Hf", "shortest_distances_Å": {"its P to the face's Hf": 2.98}, "bader_charge_of_the_bound_molecule_e": 0.05, "binding_energy_eV": {"r²SCAN+rVV10": -0.59, "rev-vdW-DF2": -0.5, "optB88-vdW": -0.6, "HSE06-D3(BJ)": -0.7, "ωB97M-V": -0.61, "spread": "0.20 eV (34%)"}, "vibrations": "calculated", "desorption": {"log10_prefactor_per_second_at_500_C": 14.5, "log10_rate_constant_per_second": {"r²SCAN+rVV10": [11.4, 11.8, 12.1], "rev-vdW-DF2": [12.0, 12.3, 12.6], "optB88-vdW": [11.2, 11.7, 12.0], "HSE06-D3(BJ)": [10.5, 11.0, 11.4], "ωB97M-V": [11.2, 11.6, 11.9], "spread": [1.5, 1.2]}}}, "fastest_reaction_by_r²SCAN+rVV10_at_500_C": {"equation": "O–H* + PH₃ → O–PH₂* + H₂", "doubts": ["Some of these results are doubtful; see the notes after them."], "sort": "exchange of its H with the face's O–H", "lengths_at_its_top_Å": {"O–H, parting": 1.01, "P–H, parting": 2.02, "H–H, forming": 1.49, "P–O, forming": 1.74}, "barrier_eV": {"r²SCAN+rVV10": 2.45, "rev-vdW-DF2": 2.38, "optB88-vdW": 2.48, "HSE06-D3(BJ)": 2.48, "ωB97M-V": 2.65, "spread": "0.27 eV (11%)"}, "top_eV": {"r²SCAN+rVV10": 1.86, "rev-vdW-DF2": 1.88, "optB88-vdW": 1.87, "HSE06-D3(BJ)": 1.78, "ωB97M-V": 2.04, "spread": "0.26 eV (14%)"}, "reaction_energy_with_the_by_product_in_the_gas_eV": {"r²SCAN+rVV10": 0.04, "rev-vdW-DF2": 0.06, "optB88-vdW": -0.01, "HSE06-D3(BJ)": 0.0, "ωB97M-V": 0.1, "spread": "0.11 eV"}, "desorption_barrier_of_the_by_product_eV": {"r²SCAN+rVV10": 0.09, "rev-vdW-DF2": 0.08, "optB88-vdW": 0.1, "HSE06-D3(BJ)": 0.11, "ωB97M-V": 0.09, "spread": "0.03 eV"}, "vibrations": "calculated and estimated", "log10_prefactor_per_second_at_500_C": 11.6, "notes_on_the_results": {"doubts": ["Another proposed path, which might be lower, came to nothing in DFT."]}}, "other_reactions": [{"equation": "PH₃ → PH₂* + H*, with the H going to the face's O", "doubts": ["Some of these results are doubtful; see the notes after them."], "r²SCAN+rVV10": {"top_eV": 0.24, "reaction_energy_eV": -0.02}, "notes_on_the_results": {"doubts": ["At 500 °C its product mostly falls back.", "Its reaction energy is that of a lower form of the product, to which no way was calculated."]}}, {"equation": "PH₃ → PH₂* + H*", "r²SCAN+rVV10": {"top_eV": 1.39, "reaction_energy_eV": 1.16}, "notes_on_the_results": {"doubts": ["At 500 °C its product mostly falls back.", "A path with a saddle 0.14 eV lower was passed over, for its poorer product or its other stages."]}}]}}, "comparison": {"about": "These are calculated steps on ideal slabs, and no forecast of whether or where a film grows, even where the methods agree. A rule that we built on such steps called 22 of 50 published cases of selective deposition rightly (44%), where always saying “no selectivity” gets 25. What follows comes from the same states as the rates above. The precursor's uptake is how often an empty site gains it for at least a second. Where the bound molecule stays that long, every collision is assumed to count, less any that a calculated saddle before that state turns back. Otherwise it's the collisions times the chance of its likeliest reaction that leaves its central atom there. It has a range where a product can fall back or carry that atom off, or where the whole molecule, if it ignored its neighbours, would fill most sites but leaves within a second, as the further step that uses that state up takes a second or no time. Where r²SCAN+rVV10 has a by-product leave within that second, its calculated exit is the further step, and gives no range.", "log10_of_the_precursor's_uptake_on_bare Si_over_that_on_HfO₂": {"r²SCAN+rVV10": ["5.3 to 17.0", "3.4 to 15.7", "1.6 to 14.2"], "rev-vdW-DF2": ["3.6 to 17.7", "1.5 to 15.8", "-0.1 to 14.3"], "optB88-vdW": ["4.4 to 17.7", "2.2 to 15.7", "0.5 to 14.2"], "HSE06-D3(BJ)": ["4.6 to 15.7", "2.8 to 15.1", "1.1 to 13.7"], "spread": [2.0, 1.9, 1.7]}, "at_500_C": "By r²SCAN+rVV10, on bare Si the precursor is taken up by reacting (PH₃ → PH₂* + H*), at about 10^3 s⁻¹, or at about 10^5 s⁻¹ if that product, which can fall back, is used up at once. On bare Si that reaction may have an easier way than the one that is given, so the rate may be too low. On HfO₂ the precursor is taken up by reacting (O–H* + PH₃ → O–PH₂* + H₂), at under 10^-10 s⁻¹, or at about 10^-1 s⁻¹ if the product of another path (PH₃ → PH₂* + H*, with the H going to the face's O), which can fall back, is used up at once. On HfO₂ that reaction may have an easier way than the one that is given, so the rate may be too low. Its calculated uptake is at least tenfold faster on bare Si by all 4 methods."}}